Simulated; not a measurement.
{"formula": "BaV(PO4)2", "space_group": "C2/m", "property": "refractive index and optical absorption", "method": {"name": "r²SCAN+U by independent particles, moved to HSE06's gap, without excitons, local fields, phonons or spin–orbit coupling", "program": "dft", "known_error": "We have no test on magnets, and in our tests on 54 other crystals with direct gaps over 1.2 eV, it missed the refractive index measured below the gap by 3% on average."}, "notes": ["The onsets share the error of HSE06's gap. In our tests on seven magnetic oxides of Ti or V, HSE06's gap was 0.9 to 2.2 eV wider than the measured one.", "The remaining notes are on the crystal's structure and ground state.", "r²SCAN+U can choose the wrong magnetic order, or give one to a crystal that really has none.", "A U can give moments to a compound with one d electron that really has none, as it does the metal SrVO₃, and VO₂, whose ions really pair."], "caution": "Some of these results are doubtful; see the notes after them.", "structure": {"cell": {"a": 8.104, "b": 5.202, "c": 7.749, "beta": 95.49}, "sites": [["Ba", "2a", 0, 0, 0], ["V", "2c", 0, 0, 0.5], ["P", "4i", 0.3699, 0, 0.7046], ["O", "4i", 0.2246, 0, 0.5596], ["O", "4i", 0.3151, 0, 0.8858], ["O", "8j", 0.0254, 0.257, 0.3192]], "relaxed_in": "r²SCAN+U (U = 1 eV on V)", "starting_structure": "a calculated one, made by putting other elements into a structure from the Materials Project or the Crystallography Open Database and relaxing it with the learned potential PET-OMat"}, "values": {"refractive_index_at_long_wavelengths": 1.81, "electronic_permittivity": 3.28, "refractive_index_at_589_nm": 1.86, "refractive_index_at_589_nm_by_polarisation": {"at 16° from c": 1.8, "at 3° from b": 1.81, "at 22° from a": 1.96}, "birefringence_at_long_wavelengths": 0.128, "birefringence_at_589_nm": 0.158, "abbe_number": 22, "onset_of_direct_absorption_at_1_per_μm_eV": 3.22, "onset_above_band_gap_eV": 0.14, "onset_of_direct_absorption_at_10_per_μm_eV": 4.23, "direct_absorption_at_589_nm_per_μm": 0, "efficiency_of_an_ideal_solar_cell_0.5_μm_thick_by_direct_absorption_percent": 0.9}, "ground_state": {"method": "r²SCAN+U", "program": "dft", "energy_above_hull_meV_per_atom": 0, "magnetic_order": "antiferromagnetic"}, "notes_on_the_results": {"notes": ["Every transition is moved up by 1.66 eV, which makes the least direct gap 3.15 eV, as in HSE06. The band gap in HSE06 is 3.08 eV, and without phonons nothing is absorbed between the two.", "The transition across r²SCAN+U's least direct gap is forbidden or nearly so: its Kane energy 2|p|²/m is under 0.01 eV. No transition at that point up to 3.0 eV higher has a mean Kane energy of 1 eV.", "Some polarisation reaches 1 per μm at 3.18 eV, but from 3.41 to 3.93 eV none does, and only at 4.06 eV do they all. The first polarisation lies at 42° from a and the last at 25° from c, 65° apart. In between, the strongest absorption falls back to 0.00 per μm, at 3.65 eV.", "Up to 10 eV, the mean ε₂, smoothed, has peaks of 2.7 at 4.7 eV, 2.1 at 5.7 eV, 1.7 at 6.9 eV and 1.8 at 8.4 eV.", "Sunlight (AM1.5G) offers 1.5 mA/cm² above the band gap of 3.08 eV, of which a film 500 nm thick on a mirror, with no reflection at its front, absorbs 0.4 by direct transitions. With only the radiative loss of a perfect absorber with that gap, a film's efficiency would be 0.9%. That is as uncertain as the absorption near the edge.", "The shift exceeds the gap that it corrects, so the strength of the absorption near the edge is uncertain. Where that absorption is strong, the index is uncertain too, even at long wavelengths. In a magnet one shift for all transitions is crude, and those within an ion's own shell, which colour many such crystals, are missing.", "A weaker band lies below the main absorption, and the onset at 1 per μm may be either's."]}, "run_times": {"this_property": ["HSE06 single point with band energies (24 atoms, 32 k-points, bands at 1 k-point, spin-polarised): 69 s on 16 vCPUs (AMD EPYC).", "r²SCAN+U single point with independent-particle optics, 2 runs (24 atoms, 128 k-points, spin-polarised): 60 s (1 k-point for the optics, 51 empty bands) and 38 min (91 empty bands) on 16 vCPUs (AMD EPYC).", "Together these used 11 vCPU-hours."]}}